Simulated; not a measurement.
{"formula": "Cs2LiVO4", "space_group": "Cmc2_1", "property": "electric field gradients and quadrupole couplings", "method": {"name": "r²SCAN", "program": "dft", "known_error": "In our tests on 74 crystals, 83 quadrupole couplings of various elements lay typically 10% from the measured ones, and within 25% four times in five, though small ones can be far off."}, "notes": ["The gradients are for atoms at rest. Vzz is the tensor's principal value of largest size. A coupling is the size of eQVzz/h, for the isotope's tabulated quadrupole moment Q (Stone, IAEA, INDC(NDS)-0833, 2021). A site's number counts its element's sites in the structure's order.", "The remaining notes are on the crystal's structure and ground state.", "In a chromate or an alkali metal's vanadate, the gap in r²SCAN can be too wide, as four were by 15 to 23% in our tests."], "caution": "Some of these results are doubtful; see the notes after them.", "values": {"sites": {"Cs1": {"Vzz_1e21_V_per_m2": 5.36, "asymmetry": 0.42, "isotope": "133Cs", "quadrupole_coupling_size_MHz": 0.444, "highest_NQR_line_MHz": 0.094}, "Cs2": {"Vzz_1e21_V_per_m2": 7.47, "asymmetry": 0.26, "isotope": "133Cs", "quadrupole_coupling_size_MHz": 0.619, "highest_NQR_line_MHz": 0.132}, "Li": {"Vzz_1e21_V_per_m2": 0.151, "asymmetry": 0.6, "isotope": "7Li", "quadrupole_coupling_size_MHz": 0.146, "highest_NQR_line_MHz": 0.077}, "V": {"Vzz_1e21_V_per_m2": 2.64, "asymmetry": 0.11, "Vzz_axis": "at 38° to its shortest bond (to O)", "isotope": "51V", "quadrupole_coupling_size_MHz": 3.31, "highest_NQR_line_MHz": 0.709}, "O1": {"Vzz_1e21_V_per_m2": 1.65, "asymmetry": 0.31, "isotope": "17O", "quadrupole_coupling_size_MHz": 1.02, "highest_NQR_line_MHz": 0.302}, "O2": {"Vzz_1e21_V_per_m2": 1.3, "asymmetry": 0.61, "isotope": "17O", "quadrupole_coupling_size_MHz": 0.807, "highest_NQR_line_MHz": 0.228}, "O3": {"Vzz_1e21_V_per_m2": 0.99, "asymmetry": 0.81, "isotope": "17O", "quadrupole_coupling_size_MHz": 0.612, "highest_NQR_line_MHz": 0.167}}}, "structure": {"cell": {"a": 6.029, "b": 12.244, "c": 8.2}, "sites": [["Cs", "4a", 0, 0.0704, 0], ["Cs", "4a", 0, 0.3935, 0.1363], ["Li", "4a", 0, 0.2044, 0.4144], ["V", "4a", 0, 0.2999, 0.6961], ["O", "4a", 0, 0.1629, 0.6508], ["O", "4a", 0, 0.3612, 0.5084], ["O", "8b", 0.2344, 0.3356, 0.8021]], "relaxed_in": "r²SCAN", "starting_structure": "a measured one from the Crystallography Open Database"}, "ground_state": {"method": "r²SCAN", "program": "dft", "energy_above_hull_meV_per_atom": 0, "magnetic_order": "none"}, "notes_on_the_results": {"notes": ["Among the atoms of V, Vzz lies along 2 different directions.", "By Löwdin's projections, V's d orbitals hold 3.32 electrons, and dxy + dx²−y² − (dxz + dyz)/2 − dz² is +0.03, with z along the axis of Vzz. These counts move charge from anions to cations, so they compare only between sites with like neighbours, and to about 0.03 electron. A positive imbalance makes Vzz more positive, but uneven p orbitals, which aren't counted, often outweigh it.", "Where the asymmetry is near 1, Vzz's sign and axis say little."]}, "run_times": {"this_property": ["r²SCAN single point with electric field gradients (16 atoms, 144 k-points): 29 s on 4 vCPUs (AMD EPYC).", "r²SCAN single point (16 atoms, 144 k-points): 40 s on 4 vCPUs (AMD EPYC).", "Together these used 4.6 vCPU-minutes."]}}